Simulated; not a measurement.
{"formula": "Tl4YNp3S8", "space_group": "R-3m", "property": "effective masses", "method": {"name": "r²SCAN+rVV10 without spin–orbit coupling or phonons, as the bare bands' conductivity masses, averaged over each edge's carriers at 300 K", "program": "The DFT code and BoltzTraP2 26.3.1", "known_error": "We have no test on magnets or on f bands, whose masses depend strongly on the functional."}, "notes": ["A carrier's mass is the harmonic mean over directions.", "The distance to the next band is the least at one k-point, among the states within 0.1 eV of the edge.", "Spin–orbit coupling splits a degenerate valence top, and can make the holes' density-of-states mass lighter.", "The moments are held in their order, which a real crystal may have lost at 300 K. Another order, even of nearly the same energy, can halve or double a heavy mass.", "Values are capped at 50 mₑ. A heavier mass is only rough, and the interpolation's noise can make it far too light.", "The calculated cell is nearly 8 copies of a smaller one. That folds the bands, so the next band can be the same one, brought from another wavevector.", "In reality an actinide's 5f bands are much changed by spin–orbit coupling and by correlation, which are left out, so the figures for any edge that is made of them are only a rough guide.", "The remaining notes are on the crystal's structure and ground state.", "A partly filled 5f shell has several states in r²SCAN, and a calculation can end in one that is up to 0.1 eV per atom above the lowest, with another gap and another ranking of the magnetic orders.", "The ground state's moments on neptunium are the spins alone, without the orbital moments that spin–orbit coupling brings. The real moments on neptunium, and their order, may be quite different, or they may vanish.", "r²SCAN puts the filled 5f levels of neptunium too high and the empty ones too low, so the real gap may be much wider than r²SCAN's.", "The ground state's band edges weren't searched for again with spin–orbit coupling, so its gap with that may be too wide. The ground state's two gaps alone don't show whether spin–orbit coupling has inverted the bands.", "With spin–orbit coupling a gap in r²SCAN+rVV10 is usually too narrow, unless the bands are inverted, so it needn't be nearer the real one than the gap without.", "r²SCAN+rVV10 can choose the wrong magnetic order, or give one to a crystal that really has none."], "caution": "Some of these results are doubtful; see the notes after them.", "values": {"electron_mass_mₑ": 1.1, "electron_masses_by_direction_mₑ": {"in the ab plane": 0.75, "along c": 35}, "electron_density_of_states_mass_mₑ": 2.2, "effective_density_of_conduction_states_at_300_K_per_cm3": 8.1e+19, "distance_to_the_next_conduction_band_of_its_spin_eV": 0.0, "hole_mass_mₑ": 1.3, "hole_masses_by_direction_mₑ": {"in the ab plane": 0.85, "along c": "over 50"}, "hole_density_of_states_mass_mₑ": 2.8, "effective_density_of_valence_states_at_300_K_per_cm3": 1.2e+20, "distance_to_the_next_valence_band_of_its_spin_eV": 0.0}, "structure": {"cell": {"a": 8.177, "c": 22.199}, "sites": [["Tl", "3a", 0, 0, 0], ["Tl", "9e", 0.5, 0, 0], ["Y", "3b", 0, 0, 0.5], ["Np", "9d", 0.5, 0, 0.5], ["S", "6c", 0, 0, 0.2342], ["S", "18h", 0.1695, 0.8305, 0.0994]], "relaxed_in": "r²SCAN+rVV10", "starting_structure": "a calculated one from the Alexandria database"}, "ground_state": {"method": "r²SCAN+rVV10", "program": "dft", "energy_above_hull_meV_per_atom": 5, "magnetic_order": "antiferromagnetic", "kind_of_order_is_decided_in_this_method": false}, "notes_on_the_results": {"notes": ["Holes: 0.85 mₑ in the ab plane and 3600 along c, with a harmonic mean of 1.28. Their density-of-states mass, with all bands and valleys, is 2.79 mₑ. Two bands of one spin meet at the edge, to within 5 meV.", "The gap of these bands, 0.91 eV, is well under HSE06's, 1.67, so their edges may be other states than the real ones, or have other shapes.", "The remaining notes are on the crystal's structure and ground state.", "The magnetic order is undecided, since the lowest states are too close to rank with confidence.", "The gap depends on the order: in r²SCAN+rVV10 and on the same k-points, another state, with a net moment of 12.0 μB per formula unit, has a gap that is 0.08 eV narrower."]}, "run_times": {"this_property": ["r²SCAN+rVV10 single point with band energies, 9 runs (32 atoms, 49 k-points, spin-polarised): from 7.8 min (bands at 70 k-points) to 17 min (bands at 246 k-points) on 16 vCPUs (Intel Xeon), summing to 1.8 h.", "BoltzTraP2, band interpolation and Boltzmann transport (32 atoms, 34 bands, 558 irreducible k-points): 11 s on 4 vCPUs (AMD EPYC).", "Together these used 28 vCPU-hours."]}}